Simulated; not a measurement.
{"property": "capture of carriers at a defect's level", "host": "Hf₀.₅Zr₀.₅O₂ in hafnia's polar orthorhombic form, with Hf and Zr in alternate (001) planes", "formula": "HfZrO4", "space_group": "Pc", "defect": "Sc on a site of Hf next to W on a site of Hf", "symbol": "Sc_Hf–W_Hf", "level": "(0/-1)", "series": ["Capture at the levels of Sc_Hf–W_Hf in Hf₀.₅Zr₀.₅O₂ in hafnia's polar orthorhombic form, with Hf and Zr in alternate (001) planes", "Capture at the (0/-1) level of Sc_Hf in Hf₀.₅Zr₀.₅O₂ in hafnia's polar orthorhombic form, with Hf and Zr in alternate (001) planes, alone and with a neighbouring defect", "Capture at the (0/-1) level of W_Hf in Hf₀.₅Zr₀.₅O₂ in hafnia's polar orthorhombic form, with Hf and Zr in alternate (001) planes, alone and with a neighbouring defect"], "method": "Every value is calculated by DFT, and not measured, in our plane-wave PAW DFT code. Each is under its method's name: the screened hybrid HSE06; DD-r²SCAN, which is r²SCAN with a share of 1/ε∞ = 0.205 of unscreened exact exchange; the middle-range hybrid HISS; or plain r²SCAN, whose gap is too narrow. The cell has 144 sites, on r²SCAN's lattice, with one mean-value k-point and smooth cutoffs centred on 510 eV (HSE06 and HISS) and 540 eV (DD-r²SCAN and r²SCAN). Each charge's start came from a search of many sites, shapes and spins in r²SCAN and HSE06, on an earlier build. HSE06 relaxed those starts. To find two states that a downhill path joins, one charge's structure is then given the other charge and relaxed. Each method relaxed both states at those spins, and followed each along the line through the minima, with closed shells kept unpolarised. Lower electronic states were searched for at both minima's structures, and not at the other points. The points take a looser SCF tolerance than the default, which moved a test's energy by under 0.2 meV. Where the carrier leaves its orbital on the defect, the difference of the two curves is extended as a straight line. Levels have Kumagai and Oba's correction (Phys. Rev. B 89, 195205), and count from that method's own band edges. The ions beyond the cell are added, as a second vibration that a point charge displaces, to the relaxation energies, Huang–Rhys factors, light, barriers and cross-sections. Cross-sections follow Alkauskas, Yan and Van de Walle (Phys. Rev. B 90, 075202), on each method's anharmonic curves. All take HSE06's electron–phonon coupling with the bands within 26 meV of the edge, uncorrected for the cell's charge, and a point charge's Sommerfeld factor at HSE06's harmonic mean mass. That analysis is by our own code. There is no spin–orbit coupling, dispersion term, vibrational entropy or narrowing of the gap by vibrations.", "lab_check": {"result": "This kind missed most of the marks that were set before it was compared with measurements. Only its levels passed. The figures are HSE06's, mostly for Si, Ge and GaN, and no gate oxide or silicon nitride was checked.", "levels": "Passed in HSE06 and DD-r²SCAN, and missed in the other two. 55 of 57 were found, and missed by 0.13 eV on average (10% of the gap), and by up to 0.67. DD-r²SCAN's missed by 0.13, HISS's by 0.18 and r²SCAN's by 0.28. Differences within a host missed by 0.14 eV, which is 90% of their mean size, though those over 0.2 eV had the right sign in 93% of pairs. The only three in oxides (Ga₂O₃ and ZnO) were all about 0.4 eV too shallow (34 to 71% of their depth). HSE06's gaps of GaN and AlN are 8% too narrow, and the other hybrids' 5 to 16% too wide. Oxides' gaps may be further off.", "relaxation_energies": "Missed. 20 were too large by 0.17 eV on average (53% of the measured mean), as an offset and not a factor, and the other hybrids' were larger still. In GaN about 0.07 eV of that comes from how the measured ones are defined. Changes within a host were good to 28%, and those over 0.1 eV had the right sign in 96% of pairs. Ten phonon energies were 37% too low, largely as they leave out the ions beyond the cell.", "light": "Missed. All 16 energies were too low, by 0.45 eV on average (17%; DD-r²SCAN's missed by 12% and HISS's by 11%) and by up to 1.3 in ZnO, though changes over 0.2 eV within a host all had the right sign. Ten widths in GaN were within 11% on average, but their order was unreliable.", "cross_sections": "Missed badly. 30 of 44 got a value. The 16 that release under three times their relaxation energy were off by a median factor of 10, and by up to 10⁵. The other 14 were off by a median factor of about 6,000, and by up to 10¹⁰ or more, nearly all too low, as were all 7 at attractive centres.", "barriers": "Missed. The cross-sections' own had a value for only 11, which missed by 0.02 eV on average, or as much as their size. Of the 16 classical barriers on the curves, 8 were under 0.1 eV, and the rest were 0.12 to 2.3 eV. So a high barrier or a small cross-section here doesn't show that the real capture is slow."}, "known_error": "A random sample, of 69 levels of 25 defects, was repeated in HSE06 in a cell about twice as large, at one k-point. In gaps over 2 eV the levels moved by 0.3% of the gap on average, the relaxation energies by 1.5% of their mean and the barriers by 5% of theirs. In narrower gaps those were 1.3%, 7% and 27%, the last mostly in a few cases. Cross-sections typically moved under twofold, but at worst by over 10⁵ (in Ge). By the later, fuller set of those repeats, about one in nine distances between the minima, and one in seven Huang–Rhys factors, moved by 10% or more. Searching 26 crossings in all coordinates changed their barriers by about 20% of their mean, and lowered 5 by over 0.1 eV. In a small cell, VASP's HSE06 repeated 172 sums of the two relaxation energies to 0.3% of their mean in the wider gaps, and to 0.5% in the narrower. In one more it ended in another electronic state, and was 55% higher. A barrier that rests on an extended curve is rough. Searching 61 defects again, with three times the random moves, found a lower state at 7 of their 183 stable charges (4%).", "definitions": "Q is the mass-weighted distance along the straight line from the higher charge's minimum (x = 0) to the lower's (x = 1). A charge's relaxation energy is its energy at the other's structure above its own minimum. Its phonon energy is from the cell's curvature along Q about that minimum, and its Huang–Rhys factor counts the phonons in its relaxation. A barrier on the curves is the least classical energy at which the two states meet, with the carrier at its band's edge. Tunnelling or a crossing off the line can make a real activation energy far lower, and a repulsive centre's field adds to it. Marcus's is (released − λ)²/4λ, for the mean relaxation energy λ, where the two are within twofold. A capture is inverted if it releases more than the final charge's relaxation energy. Light's energies are vertical ones, between the level and that band's edge. They're given where they lie in the gap and both charges keep the carrier on the defect, and don't show that it glows. A width is at half height, for a Gaussian. It takes one vibration along the line for all those in the cell, and so is narrower than they would give wherever soft and stiff ones both take part. A cross-section is for direct capture by many phonons alone, into one final structure, and is the coefficient over √(3kT/m), with the density-of-states mass. It leaves out capture through excited or hydrogen-like states, other vibrations, Auger capture and light, so a real one can be far larger. The carrier is taken to be in its band, though many oxides trap holes by themselves. A host's atom between the sites, with an empty site beside it, has sometimes just swung aside by about 1 Å, with its bonds whole. A small v is a vacancy.", "notes_with_values_in_HSE06_unless_they_name_another_method": ["In this host HSE06 traps a hole with no defect, about 0.35 eV from its band's edge. So a defect binds one only by as much as its level is deeper than that."], "band_gap_eV": {"HSE06": 5.62, "DD-r²SCAN": 6.33, "HISS": 6.49, "r²SCAN": 4.47}, "level_above_valence_band_eV": {"HSE06": 3.65, "DD-r²SCAN": 3.89, "HISS": 4.09, "r²SCAN": 2.96}, "distance_between_the_minima_u½Å": {"HSE06": 1.59, "DD-r²SCAN": 1.58, "HISS": 1.57, "r²SCAN": 1.49}, "longest_move_of_an_atom_Å": {"HSE06": 0.13, "DD-r²SCAN": 0.14, "HISS": 0.14, "r²SCAN": 0.12}, "part_of_each_relaxation_energy_from_ions_beyond_the_cell_eV": 0.29, "states": [{"charge": 0, "net_spin_μB": 1, "structure_in_HSE06": "One Sc lies on a 7-fold site of Hf, with 7 O at 2.06 to 2.51 Å. One W lies on a 7-fold site of Hf, with 7 O at 1.94 to 2.23 Å. Those two atoms are 3.57 Å apart.", "relaxation_energy_eV": {"HSE06": 0.93, "DD-r²SCAN": 0.96, "HISS": 1.02, "r²SCAN": 0.85}, "phonon_energy_meV": {"HSE06": 48, "DD-r²SCAN": 49, "HISS": 51, "r²SCAN": 47}, "Huang_Rhys_factor": {"HSE06": 17.0, "DD-r²SCAN": 17.0, "HISS": 18.0, "r²SCAN": 15.0}}, {"charge": -1, "net_spin_μB": 2, "structure_in_HSE06": "One Sc lies on a 7-fold site of Hf, with 7 O at 2.06 to 2.34 Å. One W lies on a 7-fold site of Hf, with 7 O at 2.03 to 2.27 Å. Those two atoms are 3.51 Å apart.", "relaxation_energy_eV": {"HSE06": 0.94, "DD-r²SCAN": 0.97, "HISS": 1.03, "r²SCAN": 0.83}, "phonon_energy_meV": {"HSE06": 46, "DD-r²SCAN": 48, "HISS": 50, "r²SCAN": 45}, "Huang_Rhys_factor": {"HSE06": 18.0, "DD-r²SCAN": 18.0, "HISS": 18.0, "r²SCAN": 15.0}}], "electron_capture": {"reaction": "Sc_Hf–W_Hf(0) + e⁻ → Sc_Hf–W_Hf(-1)", "centre": "neutral", "energy_released_eV": {"HSE06": 1.97, "DD-r²SCAN": 2.44, "HISS": 2.4, "r²SCAN": 1.51}, "Marcus's_barrier_eV": {"HSE06": 0.29, "DD-r²SCAN": 0.56, "HISS": 0.47, "r²SCAN": 0.13}, "emitted_light_eV": {"HSE06": 1.03, "DD-r²SCAN": 1.46, "HISS": 1.37, "r²SCAN": 0.67}, "its_width_at_0_K_eV": {"HSE06": 0.54, "DD-r²SCAN": 0.56, "HISS": 0.58, "r²SCAN": 0.51}, "absorbed_light_that_frees_the_carrier_eV": {"HSE06": 2.9, "DD-r²SCAN": 3.4, "HISS": 3.42, "r²SCAN": 2.35}, "direct_multiphonon_cross_section_at_300_K_cm²": {"HSE06": 6.4e-20, "DD-r²SCAN": 4.1e-22, "HISS": 2.6e-21, "r²SCAN": 1.3e-18}, "its_range_among_the_hybrids_in_decades": 2.2, "in_HSE06": {"coupling_eV_per_u½Å": 0.002, "coupling_taken_at": "Sc_Hf–W_Hf(-1)", "Sommerfeld_factor_at_300_K": 1.0, "coefficient_at_300_K_cm³_per_s": 5.6e-13, "cross_section_cm²": {"150 K": 3.9e-20, "450 K": 1.4e-19}, "its_activation_energy_near_300_K_eV": 0.04}}, "hole_capture": {"reaction": "Sc_Hf–W_Hf(-1) + h⁺ → Sc_Hf–W_Hf(0)", "centre": "attractive", "energy_released_eV": {"HSE06": 3.65, "DD-r²SCAN": 3.89, "HISS": 4.09, "r²SCAN": 2.96}, "barrier_rests_on_an_extended_curve_in": "HSE06, DD-r²SCAN, HISS and r²SCAN", "barrier_on_the_curves_eV": {"DD-r²SCAN": "over 2.5", "HISS": "over 2.5"}, "Marcus's_barrier_eV": {"HSE06": 1.98, "DD-r²SCAN": 2.21, "HISS": 2.3, "r²SCAN": 1.34}, "emitted_light_eV": {"HSE06": 2.72, "DD-r²SCAN": 2.93, "HISS": 3.08, "r²SCAN": 2.11}, "its_width_at_0_K_eV": {"HSE06": 0.54, "DD-r²SCAN": 0.55, "HISS": 0.57, "r²SCAN": 0.52}, "absorbed_light_that_frees_the_carrier_eV": {"HSE06": 4.59, "DD-r²SCAN": 4.87, "HISS": 5.12, "r²SCAN": 3.79}, "doubts_on_the_cross_section": "In HSE06 the capture releases over three times its relaxation energy, where one vibration gives far too little, and other routes usually take over. The coupling along the line is very weak, as it is where symmetry forbids it, so other vibrations, or a band just past the edge, may carry the capture. An attractive centre often captures much faster through its hydrogen-like states.", "direct_multiphonon_cross_section_at_300_K_cm²": {"HSE06": "under 1e-24", "DD-r²SCAN": "under 1e-24", "HISS": "under 1e-24", "r²SCAN": "under 1e-24"}, "in_HSE06": {"coupling_eV_per_u½Å": 0.0012, "coupling_taken_at": "Sc_Hf–W_Hf(0)", "Sommerfeld_factor_at_300_K": 9.0}}, "agreement_between_methods": {"the_level_lies": {"in the gap's upper half": "HSE06, DD-r²SCAN, HISS and r²SCAN"}, "the_lower_barrier_on_the_curves_is": {"the electron's": "HSE06, DD-r²SCAN, HISS and r²SCAN"}, "the_electron's_capture_is": {"inverted": "HSE06, DD-r²SCAN, HISS and r²SCAN"}, "the_hole's_capture_is": {"inverted": "HSE06, DD-r²SCAN, HISS and r²SCAN"}, "range_of_λ_among_the_hybrids_as_percent_of_its_mean": 9}, "atoms_in_HSE06": {"orbital_that_takes_the_carrier": "By Löwdin's projections at x = 0.5 and one k-point, which can make like atoms differ, it has 70% on W1 (mostly d), and 1% on the half of the atoms that is furthest from the defect.", "bonds_and_near_distances_that_change_most_Å_from_0_to_-1": ["O2–Sc1 2.505 → 2.343", "O1–W1 1.942 → 2.052", "O2–W1 1.959 → 2.057", "Hf1–O1 2.235 → 2.138", "Zr1–O1 2.221 → 2.143", "O4–W1 2.048 → 2.122"], "columns": "atom | place at x = 0, in Å from the defect's middle | move to x = 1, in Å | moments at x = 0 and 1, in μB | Bader charges likewise", "nearest_atoms": ["Sc1 | 1.32 1.20 0.02 | -0.03 -0.03 -0.03 | 0.00 0.01 | 2.19 2.19", "W1 | -1.32 -1.20 -0.02 | 0.01 0.03 0.03 | 0.76 1.53 | 2.90 2.50", "O1 | -2.23 -2.76 -0.75 | -0.03 -0.09 0.02 | 0.05 0.06 | -1.30 -1.34", "O2 | -0.44 0.00 -1.29 | 0.09 0.10 0.00 | 0.02 0.05 | -1.29 -1.33", "O3 | -0.88 -2.15 1.65 | 0.05 -0.06 0.04 | 0.01 0.03 | -1.30 -1.33", "O4 | 0.33 -2.20 -0.71 | 0.02 -0.04 -0.07 | 0.02 0.04 | -1.32 -1.34", "O5 | 0.35 2.81 -0.80 | 0.01 0.03 0.02 | 0.00 0.00 | -1.38 -1.38", "O6 | -2.69 -0.27 1.22 | -0.06 0.03 0.01 | 0.03 0.05 | -1.33 -1.35", "O7 | 1.82 2.17 1.83 | -0.01 -0.01 0.00 | 0.00 0.00 | -1.36 -1.36", "O8 | 3.02 2.21 -0.79 | 0.00 -0.01 0.00 | 0.00 0.00 | -1.37 -1.37", "O9 | -0.14 0.15 1.20 | -0.01 0.01 0.03 | 0.02 0.04 | -1.35 -1.35", "O10 | 2.32 -0.20 -1.30 | 0.03 -0.02 -0.01 | 0.00 0.00 | -1.39 -1.39", "O11 | -2.92 -0.24 -1.25 | 0.00 0.02 -0.04 | 0.01 0.02 | -1.34 -1.35", "O12 | 2.54 -0.20 1.26 | -0.01 -0.01 -0.01 | 0.00 0.00 | -1.38 -1.38", "Zr1 | -1.66 -3.88 -2.57 | -0.01 0.03 0.05 | 0.01 0.02 | 2.74 2.74", "Hf1 | -4.00 -3.89 0.00 | 0.03 0.01 -0.01 | 0.01 0.01 | 2.78 2.77"]}, "curves_in_HSE06": {"columns": "x | Q in u½Å | the cell's energy in eV above its own minimum, of Sc_Hf–W_Hf(0) | of Sc_Hf–W_Hf(-1). Brackets mark a point that the curve leaves out, as one charge's electrons are changing their state there or before it, and a dash one that wasn't obtained.", "points": ["-1.86 | -2.94 | 2.610 | –", "-1.38 | -2.19 | 1.411 | (3.325)", "-0.92 | -1.46 | 0.610 | 2.380", "-0.46 | -0.72 | 0.146 | 1.381", "0.00 | 0.00 | 0.000 | 0.650", "0.25 | 0.40 | 0.041 | 0.365", "0.50 | 0.79 | 0.165 | 0.162", "0.75 | 1.19 | 0.367 | 0.040", "1.00 | 1.59 | 0.645 | 0.000", "1.47 | 2.32 | 1.362 | 0.139", "1.97 | 3.12 | 2.419 | 0.599", "2.48 | 3.93 | (3.739) | 1.402", "3.01 | 4.77 | – | 2.605"]}, "host_crystal": {"primitive_cell_Å": ["0.0000 5.0511 0.0000", "-0.0077 0.0000 5.0781", "5.2654 0.0000 -0.0080"], "supercell_matrix": [[-2, 1, -1], [1, -2, -1], [-1, -2, 1]], "nearest_image_Å": 12.5, "means_over_directions_in_r²SCAN": {"optical_permittivity": 4.88, "static_permittivity": 23.6, "mean_longitudinal_optical_phonon_meV": 83}, "masses_of_one_band_and_valley_in_HSE06": {"electron": {"density_of_states": 1.8, "harmonic_mean": 1.8}, "hole": {"density_of_states": 2.5, "harmonic_mean": 1.7}}}, "run_times": ["HSE06 relaxation and search for lower electronic states in our DFT code, 3 runs (144 atoms): 32 to 38 s each on one H100.", "HSE06 in our DFT code: both charges' relaxations, the points of both curves, and the searches for lower electronic states (144 atoms): 329 s on one H100.", "HSE06 relaxation of the perfect supercell, and band edges in the primitive cell, in our DFT code (144 atoms): 24 s on one H200.", "HSE06 electron–phonon couplings with the band edges in our DFT code (144 atoms): 195 s on one H100.", "DD-r²SCAN in our DFT code: both charges' relaxations, the points of both curves, and the searches for lower electronic states (144 atoms): 396 s on one H100.", "DD-r²SCAN relaxation of the perfect supercell, and band edges in the primitive cell, in our DFT code (144 atoms): 24 s on one H200.", "HISS in our DFT code: both charges' relaxations, the points of both curves, and the searches for lower electronic states (144 atoms): 404 s on one H100.", "HISS relaxation of the perfect supercell, and band edges in the primitive cell, in our DFT code (144 atoms): 34 s on one H200.", "r²SCAN in our DFT code: both charges' relaxations, the points of both curves, and the searches for lower electronic states (144 atoms): 1,575 s on 32 vCPUs (Intel Xeon Platinum 8488C).", "r²SCAN relaxation of the perfect supercell, and band edges in the primitive cell, in our DFT code (144 atoms): 17 s on 32 vCPUs (AMD EPYC)."]}